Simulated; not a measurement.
{"material": "amorphous Hf₀.₆P₀.₄O₂.₂ on Si", "family": "amorphous insulators on silicon, germanium and other cubic channels", "design": {"channel": "Si", "host": "Hf", "guest": "P", "share": 0.4, "nitrogen": 0}, "what": "one periodic stack of amorphous Hf₀.₆P₀.₄O₂.₂ and Si(001), with two interfaces", "formula": "Hf21O93P14Si88", "method": "A stack is periodic, with two abrupt interfaces on Si(001), and has no native oxide, interlayer, hydrogen or fixed charge. The insulator has just enough extra anions to take the electrons of the faces' cut bonds. The insulator was melted and quenched between the faces by the learned potential PET-MAD, with every mass set to 25 u, under restraints that keep the channel whole, its back bonds free of anions, the anions apart and the film unpolarised. Then r²SCAN relaxed it for up to about eight steps at one k-point, with the channel's inner planes held, and lined up the two sides by the potentials at their atoms. The insulator's edges are medians over 6 cells of the glass alone, which PET-MAD quenched and r²SCAN relaxed. They are from PBE0 with 1/ε∞ of exact exchange, in one snapshot of PET-MAD's zero-point and 300 K vibrations. The channel's edges are HSE06's at r²SCAN's lattice, with the valence edge raised as spin–orbit coupling raises r²SCAN's. The code is our DFT code, but for the channel's lattice and spin–orbit shift and the glass's ε∞, which are VASP's.", "check_against_measurements": {"summary": "This method failed its check, against internal photoemission from one group on 12 channels and photoemission from seven groups on silicon. Between channels, a change in the insulator's conduction edge over the channel's valence edge was 0.68 eV off (root mean square), where 0.5 was allowed and predicting no change gives 0.70. A change of insulator was 0.69 eV off for electrons, against 0.64, and 0.87 for holes, against 0.92. Without silica, both were about twice as far off as predicting no change. Against internal photoemission, the conduction edges of insulators other than silica lay 0.5 eV too low on silicon, on average, and 0.5 eV too high on germanium. Barriers for holes were 0.7 eV too high on average, and Al₂O₃'s and HfO₂'s on silicon 0.9 to 2.3 eV too high. Nine of the alloy channels weren't compared, SiGe among them. The channel's gap, which the barrier for electrons subtracts, is unchecked, as are the density, the permittivity and the bonds.", "properties": {}}, "caveats": ["The potential feels no long-range field, and it sets where the ions near the interface end up, and so the interface's dipole. Melting eight pairs again in r²SCAN moved their mean barriers by up to 0.7 eV, and the standard errors leave that out.", "A stack has a gap if r²SCAN gives it over 0.3 eV at its one k-point. The others are averaged in, and the mean is unsound if they are the majority.", "By our own rule, a cell is partly crystallised if its cations' strongest Bragg peak is over half a perfect crystal's. Glassy ones have 0.15 to 0.4 of it, and some lie between.", "The hybrid's gaps of these glasses can miss those of real films by about 2 eV either way. Silica's is 9.9 eV against a measured 8.9 (Afanas'ev and Stesmans, 2000)."], "against_photoemission": "This very pair wasn't compared. In the check's HfO₂ on Si, the insulator's conduction edge over the channel's valence edge is 0.65 eV below the median of 3 series of measurements (whose values span 0.1 eV), and the barrier for holes is 1.12 eV above the median of 6 series of measurements (whose values span 0.6 eV). In the check's Hf₀.₇Si₀.₃O₂ on Si, the insulator's conduction edge over the channel's valence edge is 0.37 eV below the median of 2 series of measurements (whose values span 0.5 eV), and the barrier for holes is 1.20 eV above the median of 2 series of measurements (whose values span 0.6 eV). In the check's Hf₀.₉Si₀.₁O₂ on Si, the insulator's conduction edge over the channel's valence edge is 0.25 eV below one group's measured value, and the barrier for holes is 0.63 eV above one group's measured value. This design may miss by another amount.", "this_stack": {"electron_barrier_ev": 1.608, "hole_barrier_ev": 4.848, "r2scan_gap_at_one_k_point_ev": 0.187}, "mean_of_all_stacks": {"electron_barrier_ev": 2.097, "hole_barrier_ev": 4.358, "percent_with_a_gap": 60.0}, "partly_crystallised": false, "strongest_bragg_peak_of_the_cations": 0.353, "mean_atom_of_the_channel_faces": {"bonds_to_insulator_anions": 2.125, "bonds_to_insulator_cations": 0.0, "bonds_along_the_face": 0.0, "share_with_under_four_bonds": 0.0}, "largest_force_left_ev_angstrom": 0.53, "quench_ps": 13.8, "structure_from_learned_potential": {"lattice_angstrom": [[10.88, 0.0, 0.0], [0.0, 10.88, 0.0], [0.0, 0.0, 33.261]], "sites_fractional": [["Si", 0.0128, 0.9931, 0.4127], ["Si", 0.2166, 0.2136, 0.4108], ["Si", 0.9677, 0.4734, 0.4115], ["Si", 0.2767, 0.7738, 0.4063], ["Si", 0.4837, 0.9775, 0.4061], ["Si", 0.7699, 0.2581, 0.4069], ["Si", 0.4959, 0.4973, 0.4149], ["Si", 0.7824, 0.7923, 0.4142], ["Si", 0.1247, 0.3757, 0.3718], ["Si", 0.371, 0.1239, 0.3685], ["Si", 0.1276, 0.8746, 0.3662], ["Si", 0.3815, 0.6223, 0.3693], ["Si", 0.6185, 0.3713, 0.3705], ["Si", 0.8823, 0.118, 0.3677], ["Si", 0.631, 0.8722, 0.3681], ["Si", 0.8692, 0.6284, 0.3721], ["Si", 0.0017, 0.2518, 0.328], ["Si", 0.2502, 0.0002, 0.3261], ["Si", 0.9985, 0.7456, 0.3284], ["Si", 0.2492, 0.5005, 0.3293], ["Si", 0.4979, 0.2486, 0.328], ["Si", 0.7502, 0.0016, 0.3272], ["Si", 0.5031, 0.7482, 0.3276], ["Si", 0.7458, 0.501, 0.3295], ["Si", 0.125, 0.125, 0.2862], ["Si", 0.375, 0.375, 0.2862], ["Si", 0.125, 0.625, 0.2862], ["Si", 0.375, 0.875, 0.2862], ["Si", 0.625, 0.125, 0.2862], ["Si", 0.875, 0.375, 0.2862], ["Si", 0.625, 0.625, 0.2862], ["Si", 0.875, 0.875, 0.2862], ["Si", 0.0, 0.0, 0.2453], ["Si", 0.25, 0.25, 0.2453], ["Si", 0.0, 0.5, 0.2453], ["Si", 0.25, 0.75, 0.2453], ["Si", 0.5, 0.0, 0.2453], ["Si", 0.75, 0.25, 0.2453], ["Si", 0.5, 0.5, 0.2453], ["Si", 0.75, 0.75, 0.2453], ["Si", 0.125, 0.375, 0.2044], ["Si", 0.375, 0.125, 0.2044], ["Si", 0.125, 0.875, 0.2044], ["Si", 0.375, 0.625, 0.2044], ["Si", 0.625, 0.375, 0.2044], ["Si", 0.875, 0.125, 0.2044], ["Si", 0.625, 0.875, 0.2044], ["Si", 0.875, 0.625, 0.2044], ["Si", 0.0, 0.25, 0.1635], ["Si", 0.25, 0.0, 0.1635], ["Si", 0.0, 0.75, 0.1635], ["Si", 0.25, 0.5, 0.1635], ["Si", 0.5, 0.25, 0.1635], ["Si", 0.75, 0.0, 0.1635], ["Si", 0.5, 0.75, 0.1635], ["Si", 0.75, 0.5, 0.1635], ["Si", 0.125, 0.125, 0.1227], ["Si", 0.375, 0.375, 0.1227], ["Si", 0.125, 0.625, 0.1227], ["Si", 0.375, 0.875, 0.1227], ["Si", 0.625, 0.125, 0.1227], ["Si", 0.875, 0.375, 0.1227], ["Si", 0.625, 0.625, 0.1227], ["Si", 0.875, 0.875, 0.1227], ["Si", 0.9989, 0.9955, 0.079], ["Si", 0.2522, 0.246, 0.0824], ["Si", 0.9962, 0.5017, 0.0813], ["Si", 0.2515, 0.7506, 0.0843], ["Si", 0.5059, 0.9994, 0.0795], ["Si", 0.753, 0.2433, 0.0797], ["Si", 0.5035, 0.5005, 0.0844], ["Si", 0.7556, 0.7488, 0.0781], ["Si", 0.1215, 0.37, 0.0437], ["Si", 0.3788, 0.1274, 0.0395], ["Si", 0.1334, 0.8675, 0.0405], ["Si", 0.3904, 0.6386, 0.0471], ["Si", 0.6242, 0.3768, 0.0435], ["Si", 0.8773, 0.12, 0.0346], ["Si", 0.6306, 0.8752, 0.0359], ["Si", 0.8857, 0.6248, 0.035], ["Si", 0.0408, 0.2192, 0.9985], ["Si", 0.2528, 0.9999, 0.9996], ["Si", 0.0643, 0.7071, 0.9964], ["Si", 0.2606, 0.5031, 0.0142], ["Si", 0.4618, 0.2986, 0.0037], ["Si", 0.7574, 0.9913, 0.9891], ["Si", 0.4756, 0.784, 0.9932], ["Si", 0.7606, 0.4789, 0.0007], ["P", 0.9806, 0.73, 0.8141], ["O", 0.1546, 0.276, 0.7346], ["O", 0.2629, 0.8133, 0.6622], ["Hf", 0.3227, 0.3914, 0.8655], ["O", 0.6243, 0.2393, 0.7385], ["O", 0.556, 0.6702, 0.7397], ["O", 0.4314, 0.6574, 0.66], ["O", 0.556, 0.0254, 0.4463], ["O", 0.1006, 0.6647, 0.7992], ["O", 0.6994, 0.4834, 0.7126], ["O", 0.5698, 0.8758, 0.7663], ["O", 0.3803, 0.7474, 0.7848], ["P", 0.4046, 0.633, 0.9211], ["P", 0.8691, 0.2234, 0.7847], ["P", 0.1404, 0.3163, 0.6907], ["P", 0.5189, 0.7471, 0.7779], ["O", 0.0286, 0.9146, 0.8884], ["O", 0.5143, 0.7319, 0.5236], ["O", 0.1957, 0.5896, 0.6643], ["Hf", 0.8105, 0.4538, 0.9213], ["Hf", 0.4149, 0.0528, 0.8605], ["O", 0.3555, 0.4013, 0.9927], ["O", 0.4255, 0.3116, 0.767], ["O", 0.3437, 0.5307, 0.7426], ["O", 0.9567, 0.7047, 0.858], ["O", 0.6301, 0.4592, 0.7867], ["O", 0.7368, 0.7609, 0.4589], ["O", 0.3236, 0.2166, 0.8464], ["O", 0.5952, 0.5706, 0.4413], ["O", 0.6797, 0.5183, 0.9616], ["O", 0.017, 0.7476, 0.5154], ["O", 0.5023, 0.427, 0.6735], ["O", 0.4286, 0.8225, 0.6068], ["Hf", 0.1872, 0.8709, 0.915], ["O", 0.2154, 0.4089, 0.8131], ["O", 0.065, 0.9684, 0.4589], ["O", 0.7159, 0.8063, 0.8902], ["O", 0.2022, 0.0785, 0.7948], ["O", 0.8907, 0.893, 0.4164], ["Hf", 0.511, 0.465, 0.7344], ["O", 0.0978, 0.1261, 0.4085], ["O", 0.2094, 0.7031, 0.5994], ["O", 0.1433, 0.1142, 0.0056], ["O", 0.8093, 0.532, 0.6386], ["O", 0.0603, 0.7768, 0.9516], ["O", 0.4799, 0.8754, 0.6776], ["O", 0.7689, 0.7699, 0.6908], ["Hf", 0.8918, 0.6515, 0.6722], ["O", 0.301, 0.7163, 0.9071], ["P", 0.6209, 0.1214, 0.4751], ["Hf", 0.082, 0.0203, 0.8362], ["O", 0.7516, 0.2097, 0.8089], ["Hf", 0.3655, 0.7295, 0.5548], ["O", 0.007, 0.5255, 0.4552], ["O", 0.7184, 0.1893, 0.4475], ["O", 0.1678, 0.5969, 0.988], ["O", 0.9987, 0.8694, 0.8067], ["O", 0.2753, 0.8584, 0.5288], ["P", 0.7216, 0.1749, 0.7136], ["O", 0.5067, 0.09, 0.8122], ["O", 0.4, 0.4368, 0.4467], ["O", 0.2358, 0.0027, 0.949], ["O", 0.9373, 0.5583, 0.7187], ["P", 0.06, 0.2753, 0.9046], ["O", 0.8961, 0.3614, 0.7784], ["O", 0.3896, 0.498, 0.9132], ["Hf", 0.8145, 0.5178, 0.7601], ["O", 0.4567, 0.5319, 0.5916], ["O", 0.8448, 0.172, 0.7394], ["Hf", 0.6829, 0.4115, 0.6529], ["O", 0.8655, 0.3658, 0.4215], ["Hf", 0.1442, 0.8395, 0.489], ["P", 0.1713, 0.7114, 0.6425], ["O", 0.3797, 0.8774, 0.4208], ["O", 0.5124, 0.2593, 0.9583], ["O", 0.5281, 0.6708, 0.8956], ["O", 0.7443, 0.2447, 0.6744], ["O", 0.5606, 0.8378, 0.9468], ["O", 0.4382, 0.3273, 0.5539], ["O", 0.0396, 0.2308, 0.9483], ["P", 0.4049, 0.791, 0.6501], ["O", 0.8317, 0.9023, 0.9589], ["O", 0.7321, 0.5073, 0.8691], ["O", 0.2341, 0.4346, 0.5964], ["O", 0.8638, 0.3903, 0.9796], ["O", 0.6752, 0.0648, 0.5104], ["O", 0.6675, 0.0889, 0.9617], ["Hf", 0.5814, 0.5342, 0.8432], ["O", 0.0389, 0.7498, 0.6509], ["O", 0.9715, 0.1489, 0.8012], ["O", 0.8719, 0.6722, 0.7895], ["O", 0.0689, 0.1641, 0.8764], ["Hf", 0.6316, 0.8656, 0.71], ["O", 0.215, 0.359, 0.5239], ["P", 0.5252, 0.4301, 0.5655], ["O", 0.2661, 0.2238, 0.4564], ["Hf", 0.5704, 0.2538, 0.8023], ["O", 0.8861, 0.6182, 0.9303], ["O", 0.5035, 0.8896, 0.8751], ["O", 0.1818, 0.3483, 0.9027], ["Hf", 0.6424, 0.6427, 0.4937], ["O", 0.7943, 0.5843, 0.5201], ["O", 0.5902, 0.7001, 0.814], ["Hf", 0.2584, 0.2457, 0.786], ["P", 0.6111, 0.1886, 0.9336], ["O", 0.6252, 0.3847, 0.5961], ["O", 0.5317, 0.1242, 0.9014], ["O", 0.6917, 0.04, 0.705], ["Hf", 0.3455, 0.492, 0.6412], ["O", 0.5725, 0.4855, 0.5269], ["O", 0.2712, 0.5752, 0.5355], ["O", 0.3812, 0.5548, 0.8373], ["O", 0.2499, 0.9596, 0.8634], ["Hf", 0.3738, 0.3219, 0.4911], ["P", 0.5835, 0.8125, 0.9026], ["Hf", 0.8964, 0.7866, 0.9141], ["O", 0.0584, 0.4967, 0.554], ["Hf", 0.2685, 0.5898, 0.7921], ["O", 0.9542, 0.3589, 0.8932], ["Hf", 0.9648, 0.581, 0.5096], ["P", 0.1967, 0.4655, 0.5528], ["O", 0.5136, 0.3581, 0.8497], ["O", 0.3619, 0.8769, 0.9921], ["O", 0.212, 0.7293, 0.4478], ["O", 0.7048, 0.2741, 0.9167], ["O", 0.4378, 0.6546, 0.9649], ["O", 0.5206, 0.2195, 0.482], ["O", 0.2681, 0.3483, 0.6749]]}, "structure_after_r2scan": {"lattice_angstrom": [[10.88, 0.0, 0.0], [0.0, 10.88, 0.0], [0.0, 0.0, 33.261]], "sites_fractional": [["Si", 0.0135, 0.993, 0.4119], ["Si", 0.2209, 0.2118, 0.4102], ["Si", 0.9694, 0.472, 0.4116], ["Si", 0.2761, 0.7753, 0.406], ["Si", 0.4853, 0.9765, 0.4061], ["Si", 0.7705, 0.2587, 0.4069], ["Si", 0.4983, 0.4967, 0.4151], ["Si", 0.7844, 0.7905, 0.4128], ["Si", 0.1258, 0.375, 0.3721], ["Si", 0.3753, 0.1237, 0.3683], ["Si", 0.1286, 0.8733, 0.3648], ["Si", 0.3813, 0.6218, 0.3697], ["Si", 0.6191, 0.3712, 0.3703], ["Si", 0.8804, 0.1211, 0.3666], ["Si", 0.6312, 0.8714, 0.3679], ["Si", 0.8717, 0.6263, 0.3719], ["Si", 0.0031, 0.2523, 0.3281], ["Si", 0.2516, 0.0014, 0.3265], ["Si", 0.9981, 0.745, 0.3282], ["Si", 0.2493, 0.4999, 0.3295], ["Si", 0.4993, 0.249, 0.3278], ["Si", 0.7501, 0.0011, 0.3273], ["Si", 0.5026, 0.748, 0.3278], ["Si", 0.7465, 0.5008, 0.3296], ["Si", 0.125, 0.125, 0.2862], ["Si", 0.375, 0.375, 0.2862], ["Si", 0.125, 0.625, 0.2862], ["Si", 0.375, 0.875, 0.2862], ["Si", 0.625, 0.125, 0.2862], ["Si", 0.875, 0.375, 0.2862], ["Si", 0.625, 0.625, 0.2862], ["Si", 0.875, 0.875, 0.2862], ["Si", 0.0, 0.0, 0.2453], ["Si", 0.25, 0.25, 0.2453], ["Si", 0.0, 0.5, 0.2453], ["Si", 0.25, 0.75, 0.2453], ["Si", 0.5, 0.0, 0.2453], ["Si", 0.75, 0.25, 0.2453], ["Si", 0.5, 0.5, 0.2453], ["Si", 0.75, 0.75, 0.2453], ["Si", 0.125, 0.375, 0.2044], ["Si", 0.375, 0.125, 0.2044], ["Si", 0.125, 0.875, 0.2044], ["Si", 0.375, 0.625, 0.2044], ["Si", 0.625, 0.375, 0.2044], ["Si", 0.875, 0.125, 0.2044], ["Si", 0.625, 0.875, 0.2044], ["Si", 0.875, 0.625, 0.2044], ["Si", 0.0, 0.25, 0.1635], ["Si", 0.25, 0.0, 0.1635], ["Si", 0.0, 0.75, 0.1635], ["Si", 0.25, 0.5, 0.1635], ["Si", 0.5, 0.25, 0.1635], ["Si", 0.75, 0.0, 0.1635], ["Si", 0.5, 0.75, 0.1635], ["Si", 0.75, 0.5, 0.1635], ["Si", 0.125, 0.125, 0.1227], ["Si", 0.375, 0.375, 0.1227], ["Si", 0.125, 0.625, 0.1227], ["Si", 0.375, 0.875, 0.1227], ["Si", 0.625, 0.125, 0.1227], ["Si", 0.875, 0.375, 0.1227], ["Si", 0.625, 0.625, 0.1227], ["Si", 0.875, 0.875, 0.1227], ["Si", 0.9934, 0.9998, 0.0793], ["Si", 0.248, 0.2503, 0.0831], ["Si", 0.9946, 0.5069, 0.0829], ["Si", 0.2487, 0.7543, 0.0846], ["Si", 0.501, 0.0025, 0.0784], ["Si", 0.7476, 0.243, 0.0804], ["Si", 0.5044, 0.5001, 0.0841], ["Si", 0.7486, 0.7536, 0.0767], ["Si", 0.114, 0.3733, 0.0459], ["Si", 0.3734, 0.1358, 0.0391], ["Si", 0.1308, 0.8737, 0.0411], ["Si", 0.3772, 0.6285, 0.0478], ["Si", 0.6224, 0.3746, 0.0423], ["Si", 0.8662, 0.1222, 0.0347], ["Si", 0.6156, 0.8765, 0.0316], ["Si", 0.8849, 0.6276, 0.0358], ["Si", 0.0004, 0.2592, 0.9989], ["Si", 0.2109, 0.0433, 0.0045], ["Si", 0.0642, 0.7081, 0.9991], ["Si", 0.2516, 0.4964, 0.0135], ["Si", 0.4592, 0.3007, 0.0013], ["Si", 0.7495, 0.9947, 0.9881], ["Si", 0.4502, 0.7636, 0.999], ["Si", 0.7762, 0.4674, 0.0041], ["P", 0.9982, 0.7375, 0.8162], ["O", 0.2035, 0.2511, 0.7389], ["O", 0.2745, 0.8184, 0.6592], ["Hf", 0.337, 0.4093, 0.8674], ["O", 0.6532, 0.2398, 0.7377], ["O", 0.5689, 0.6919, 0.7355], ["O", 0.4432, 0.6631, 0.6573], ["O", 0.5578, 0.0208, 0.4468], ["O", 0.1181, 0.6694, 0.802], ["O", 0.7191, 0.4924, 0.7115], ["O", 0.5784, 0.8934, 0.7641], ["O", 0.3924, 0.7591, 0.7823], ["P", 0.4451, 0.6502, 0.9189], ["P", 0.8948, 0.224, 0.7851], ["P", 0.1727, 0.2935, 0.6965], ["P", 0.5301, 0.7633, 0.7753], ["O", 0.051, 0.9147, 0.8934], ["O", 0.519, 0.7289, 0.5215], ["O", 0.2094, 0.594, 0.6631], ["Hf", 0.8169, 0.4614, 0.9189], ["Hf", 0.4169, 0.0586, 0.8571], ["O", 0.3516, 0.4032, 0.9898], ["O", 0.4573, 0.3362, 0.763], ["O", 0.3614, 0.5485, 0.7398], ["O", 0.9672, 0.7088, 0.8592], ["O", 0.6531, 0.4735, 0.7852], ["O", 0.7415, 0.76, 0.4579], ["O", 0.3365, 0.2327, 0.8561], ["O", 0.5998, 0.5661, 0.4417], ["O", 0.7014, 0.5016, 0.9633], ["O", 0.024, 0.7463, 0.5152], ["O", 0.5204, 0.435, 0.6725], ["O", 0.4363, 0.8244, 0.6031], ["Hf", 0.2182, 0.8698, 0.9297], ["O", 0.2507, 0.409, 0.8107], ["O", 0.057, 0.972, 0.4591], ["O", 0.739, 0.8331, 0.8838], ["O", 0.248, 0.0716, 0.8094], ["O", 0.8915, 0.8935, 0.4135], ["Hf", 0.5289, 0.4838, 0.7325], ["O", 0.107, 0.1184, 0.4064], ["O", 0.2179, 0.7037, 0.5975], ["O", 0.0995, 0.1397, 0.0096], ["O", 0.8216, 0.5355, 0.6371], ["O", 0.0652, 0.7795, 0.9546], ["O", 0.4934, 0.8827, 0.6731], ["O", 0.7788, 0.7753, 0.6888], ["Hf", 0.9016, 0.6563, 0.6707], ["O", 0.3261, 0.7142, 0.9089], ["P", 0.6228, 0.1192, 0.4746], ["Hf", 0.1047, 0.0205, 0.8467], ["O", 0.7741, 0.2104, 0.808], ["Hf", 0.3697, 0.7306, 0.5522], ["O", 0.0102, 0.524, 0.4554], ["O", 0.7204, 0.1847, 0.4466], ["O", 0.1606, 0.5936, 0.9883], ["O", 0.0213, 0.8765, 0.8102], ["O", 0.2796, 0.8592, 0.5265], ["P", 0.7504, 0.1757, 0.7132], ["O", 0.4809, 0.137, 0.8041], ["O", 0.4023, 0.4367, 0.4472], ["O", 0.2255, 0.0279, 0.9558], ["O", 0.9518, 0.5673, 0.7173], ["P", 0.0715, 0.2934, 0.9061], ["O", 0.9147, 0.3633, 0.7766], ["O", 0.4462, 0.5136, 0.9078], ["Hf", 0.8353, 0.5239, 0.7603], ["O", 0.4669, 0.5309, 0.5911], ["O", 0.8725, 0.1683, 0.7396], ["Hf", 0.701, 0.4121, 0.6532], ["O", 0.8668, 0.3647, 0.4219], ["Hf", 0.1436, 0.8447, 0.488], ["P", 0.1826, 0.714, 0.6408], ["O", 0.3787, 0.8787, 0.4205], ["O", 0.508, 0.2601, 0.9554], ["O", 0.5514, 0.7002, 0.8887], ["O", 0.7742, 0.2486, 0.6745], ["O", 0.5565, 0.8911, 0.9306], ["O", 0.4495, 0.3266, 0.5535], ["O", 0.0568, 0.2576, 0.9502], ["P", 0.4165, 0.7959, 0.6468], ["O", 0.831, 0.9081, 0.9587], ["O", 0.7397, 0.5139, 0.8679], ["O", 0.2445, 0.435, 0.5972], ["O", 0.8862, 0.3747, 0.9832], ["O", 0.6775, 0.0655, 0.5104], ["O", 0.6716, 0.1, 0.9599], ["Hf", 0.589, 0.551, 0.8429], ["O", 0.0507, 0.753, 0.6495], ["O", 0.9991, 0.1545, 0.8028], ["O", 0.8936, 0.68, 0.789], ["O", 0.0869, 0.1764, 0.8806], ["Hf", 0.6423, 0.8718, 0.7076], ["O", 0.221, 0.3526, 0.5257], ["P", 0.537, 0.4286, 0.5657], ["O", 0.2679, 0.2227, 0.4563], ["Hf", 0.5985, 0.2762, 0.7994], ["O", 0.8869, 0.6258, 0.9295], ["O", 0.5368, 0.9108, 0.8555], ["O", 0.1865, 0.3772, 0.9013], ["Hf", 0.6504, 0.6411, 0.4932], ["O", 0.8034, 0.5882, 0.5206], ["O", 0.6058, 0.7076, 0.8089], ["Hf", 0.3102, 0.2366, 0.7923], ["P", 0.6123, 0.1951, 0.9311], ["O", 0.6349, 0.3834, 0.597], ["O", 0.5416, 0.132, 0.8964], ["O", 0.7164, 0.0421, 0.7034], ["Hf", 0.3587, 0.4946, 0.6411], ["O", 0.5872, 0.4845, 0.5275], ["O", 0.2815, 0.5693, 0.5347], ["O", 0.3921, 0.5734, 0.836], ["O", 0.2714, 0.963, 0.8766], ["Hf", 0.3769, 0.3202, 0.4909], ["P", 0.6027, 0.8495, 0.8913], ["Hf", 0.9084, 0.7971, 0.915], ["O", 0.0679, 0.4963, 0.5546], ["Hf", 0.2829, 0.595, 0.7903], ["O", 0.9601, 0.366, 0.8922], ["Hf", 0.9728, 0.5792, 0.51], ["P", 0.2054, 0.4625, 0.5535], ["O", 0.524, 0.3737, 0.8444], ["O", 0.3341, 0.8322, 0.9789], ["O", 0.2084, 0.7327, 0.4473], ["O", 0.7058, 0.2841, 0.9154], ["O", 0.4941, 0.6648, 0.9614], ["O", 0.5224, 0.2175, 0.4805], ["O", 0.2845, 0.3507, 0.6766]]}, "definitions": "The barrier for holes is the channel's valence edge less the insulator's, and that for electrons is the insulator's conduction edge less the channel's. By our own rule, the glass's valence edge passes over one filled level for every 20 anions, which in oxides usually puts it 0.2 to 0.7 eV under the highest, and with nitrogen can put it further. Its conduction edge passes over up to as many empty levels that are spread over fewer than ten atoms.", "run_times": ["r²SCAN and HSE06 on the channel's crystal in our DFT code (8 atoms): 26 s on 16 vCPUs (Intel Xeon).", "melt, quench and vibrations of the glass with PET-MAD, 6 runs (96 atoms): 1,953 to 2,842 s each on 4 vCPUs (AMD EPYC).", "r²SCAN relaxation of the glass in our DFT code, 6 runs (96 atoms): 174 to 412 s each on 16 vCPUs (AMD EPYC, Intel Xeon).", "levels of the glass in our DFT code, once with HSE06 and twice with dielectric-dependent PBE0, 6 runs (96 atoms): 383 to 641 s each on 16 vCPUs (AMD EPYC, Intel Xeon).", "melt and quench of the insulator on the channel with PET-MAD, 10 runs (216 atoms): 699 to 1,502 s each on 16 vCPUs (AMD EPYC, Intel Xeon).", "r²SCAN relaxation of the stack in our DFT code, 10 runs (216 atoms): 139 to 702 s each on 16 vCPUs (AMD EPYC, Intel Xeon)."]}